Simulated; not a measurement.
{"material": "Au(111) on KBr(001) (rock salt structure)", "family": "metal films on oxides and halides", "design": {"metal": "Au(111)", "substrate": "KBr(001)"}, "interface": "Au(111) on KBr(001) (rock salt structure)", "metal_structure": "fcc", "model": "A clean film on a clean face, at 0 K. It is strained to a common cell with at least six of its atoms to a layer, and never to a smaller one or a multiple of that, even where the two lattices match, so it usually meets the face at many different sites. The work of adhesion is the work to part them, or twice the metal's surface energy if that is less. The contact angle follows from it by the Young–Dupré equation.", "method": "r²SCAN+rVV10 with PAW, in the DFT code. The learned potential PET-MAD searched for the face's reconstruction and the film's placing, and DFT relaxed the lowest that it found, with the ceramic's lower half held and the film's outer layers rigid. There is no dipole correction. Each material's crystal, the ceramic's surface energy and the metal's were calculated once beforehand, and aren't among this design's timed runs. The crystals are from the DFT code, and a surface energy whose method isn't given above is from the DFT code.", "check_against_measurements": {"summary": "The work of adhesion was compared with published wetting, mostly read at second hand (Harding 1970, Ogino 1973, Li 1992, Gladkikh 2015, and others). Nearly all is of liquid drops, whose works were divided by 0.78, the median ratio of the liquids' measured tensions to the calculated surface energies. On 46 pairs, changes were 0.73 J/m² off, against 0.84 for predicting none, but changes of substrate alone were no better than predicting none, and Fe, Co and Ni on silica came out about 1 J/m² too low. So the least change is supported only for a change of metal. A single contact angle, fitted to all pairs, does better, at 0.60. Pairs that reacted in the laboratory were left out, though some are allowed here, such as Ti on MgO. The angle was not scored, and the height and the barrier are unchecked. Three pairs that were found later, on Y₂O₃ and BaTiO₃, were missed by 0.4 to 0.6 J/m², and leave those figures nearly as they are. Only 16 of the listed crystals were compared, so the rest are unchecked, as are films of Sb, Bi and compounds.", "properties": {"work of adhesion": {"bar": "missed, with an error in a change of 0.73 J/m² where at most 0.45 was allowed, and 73% of signs right where 80% were needed", "least_change_taken_as_resolved": "0.8 J/m²"}}, "failed": {"a work of adhesion's change between two substrates": "an error in a change of 0.68 J/m², against a bar of 0.45 and 0.60 for predicting no change"}}, "work_of_adhesion_J_per_m2": 0.43, "work_to_part_J_per_m2": 0.43, "work_to_part_before_sides_relax_J_per_m2": 0.44, "work_to_part_by_PET_MAD_J_per_m2": 0.14, "given_back_as_sides_relax_J_per_m2": {"film": 0.01, "ceramic": 0.0}, "contact_angle_degrees": 130, "metal_surface_energy_J_per_m2": 1.22, "ceramic_surface_energy_mean_of_both_faces_J_per_m2": 0.19, "first_layer_above_highest_ceramic_atom_angstrom": 3.14, "first_layer_to_nearest_ceramic_atom": {"Au–Br": {"least_angstrom": 3.07, "mean_angstrom": 3.67, "film_atoms": 15, "film_atoms_near_the_least": 3, "near_means_within_angstrom": 0.35}, "Au–K": {"least_angstrom": 3.29, "mean_angstrom": 3.7, "film_atoms": 15, "film_atoms_near_the_least": 8, "near_means_within_angstrom": 0.35}}, "in_the_top_angstrom_of_a_cell_of_the_bare_face": "1 Br and 1 K", "area_angstrom2": 106.8, "film_principal_strains": [0.0083, -0.0298], "angle_as_laid_between_film_shortest_in_plane_bond_and_face_shortest_repeat_degrees": 12.5, "k_mesh": [3, 3, 1], "electron_barrier_with_HSE06_edges_eV": 3.23, "ceramic_HSE06_gap_on_its_mesh_eV": 5.69, "barrier_range_over_the_middle_atoms_eV": 0.06, "barrier_definition": "The bulk's HSE06 conduction edge, lined up on the electrostatic potential at the slab's middle atoms, less the slab's r²SCAN+rVV10 Fermi level. The range is the span of those atoms' line-ups. That span is between single sites of a thin, relaxed slab, and isn't the mean's error. In 173 test designs the innermost atoms alone moved the mean by at most about 0.25 eV.", "crystals": ["KBr is indexed in Fm-3m, with a = 6.537 Å, as DFT relaxed it. It started from the Crystallography Open Database's entry 9008650, which PET-MAD relaxed first."], "structure_relaxed_by_PET_MAD": {"cell_angstrom": [[4.622, 9.244, 0.0], [-9.244, 4.622, 0.0], [0.0, 0.0, 28.321]], "elements": ["Br", "Br", "Br", "Br", "Br", "K", "K", "K", "K", "K", "Br", "Br", "Br", "Br", "Br", "K", "K", "K", "K", "K", "Br", "Br", "Br", "Br", "Br", "K", "K", "K", "K", "K", "Au", "Au", "Au", "Au", "Au", "Au", "Au", "Au", "Au", "Au", "Au", "Au", "Au", "Au", "Au", "Au", "Au", "Au", "Au", "Au", "Au", "Au", "Au", "Au", "Au", "Au", "Au", "Au", "Au", "Au", "Au", "Au", "Au", "Au", "Au", "Au", "Au", "Au", "Au", "Au", "Au", "Au", "Au", "Au", "Au", "Au", "Au", "Au", "Au", "Au", "Au", "Au", "Au", "Au", "Au", "Au", "Au", "Au", "Au", "Au"], "positions_angstrom": [[-2.311, 6.929, 5.5], [-2.311, 11.551, 5.5], [-6.933, 6.929, 5.5], [2.312, 6.929, 5.5], [-2.311, 2.307, 5.5], [-4.62, 4.617, 5.517], [-4.62, 9.239, 5.517], [-4.62, 13.861, 5.517], [0.002, 4.617, 5.517], [0.002, 9.239, 5.517], [-4.622, 4.622, 8.8], [-4.622, 9.244, 8.8], [0.0, 0.0, 8.8], [-0.0, 4.622, 8.8], [-0.0, 9.244, 8.8], [-2.311, 6.933, 8.8], [-2.311, 11.555, 8.8], [-6.933, 6.933, 8.8], [2.311, 6.933, 8.8], [-2.311, 2.311, 8.8], [-2.308, 6.931, 12.105], [-2.311, 11.551, 12.069], [-6.928, 6.933, 12.076], [2.313, 6.926, 12.121], [-2.313, 2.305, 12.072], [-4.624, 4.617, 12.136], [-4.62, 9.24, 12.109], [-9.242, 4.618, 12.146], [-0.002, 4.608, 12.142], [-0.001, 9.241, 12.121], [-4.87, 19.606, 15.507], [-5.484, 16.836, 15.484], [-1.48, 23.307, 15.496], [-2.098, 20.531, 15.432], [-7.028, 21.453, 15.452], [-7.647, 18.68, 15.49], [-8.264, 15.908, 15.478], [-4.254, 22.383, 15.516], [-9.183, 23.304, 15.529], [-9.8, 20.53, 15.49], [-10.418, 17.761, 15.497], [-6.412, 24.226, 15.478], [-2.716, 17.76, 15.482], [-12.578, 19.604, 15.479], [-8.57, 26.079, 15.485], [-3.731, 20.834, 17.985], [-4.355, 18.057, 17.996], [-4.969, 15.286, 17.991], [-0.969, 21.752, 17.978], [-5.901, 22.678, 17.984], [-6.51, 19.912, 17.984], [-7.126, 17.137, 17.986], [-3.119, 23.611, 17.995], [-8.047, 24.536, 17.995], [-8.666, 21.754, 17.99], [-9.284, 18.984, 17.996], [-5.277, 25.453, 17.986], [-10.83, 23.609, 17.981], [-11.44, 20.835, 17.986], [-12.058, 18.062, 17.99], [-2.607, 22.068, 20.453], [-3.224, 19.295, 20.453], [-3.84, 16.522, 20.453], [-4.456, 13.748, 20.453], [-4.764, 23.917, 20.453], [-5.381, 21.144, 20.453], [-5.997, 18.37, 20.453], [-6.613, 15.597, 20.453], [-6.921, 25.766, 20.453], [-7.538, 22.993, 20.453], [-8.154, 20.219, 20.453], [-8.77, 17.446, 20.453], [-9.695, 24.841, 20.453], [-10.311, 22.068, 20.453], [-10.927, 19.295, 20.453], [-4.867, 19.603, 22.821], [-5.483, 16.83, 22.821], [-1.478, 23.301, 22.821], [-2.094, 20.528, 22.821], [-7.024, 21.452, 22.821], [-7.64, 18.679, 22.821], [-8.257, 15.905, 22.821], [-4.251, 22.376, 22.821], [-9.181, 23.301, 22.821], [-9.797, 20.528, 22.821], [-10.414, 17.754, 22.821], [-6.408, 24.225, 22.821], [-2.71, 17.754, 22.821], [-12.571, 19.603, 22.821], [-8.565, 26.074, 22.821]]}, "structure_relaxed_by_DFT": {"cell_angstrom": [[4.622, 9.244, 0.0], [-9.244, 4.622, 0.0], [0.0, 0.0, 28.321]], "elements": ["Br", "Br", "Br", "Br", "Br", "K", "K", "K", "K", "K", "Br", "Br", "Br", "Br", "Br", "K", "K", "K", "K", "K", "Br", "Br", "Br", "Br", "Br", "K", "K", "K", "K", "K", "Au", "Au", "Au", "Au", "Au", "Au", "Au", "Au", "Au", "Au", "Au", "Au", "Au", "Au", "Au", "Au", "Au", "Au", "Au", "Au", "Au", "Au", "Au", "Au", "Au", "Au", "Au", "Au", "Au", "Au", "Au", "Au", "Au", "Au", "Au", "Au", "Au", "Au", "Au", "Au", "Au", "Au", "Au", "Au", "Au", "Au", "Au", "Au", "Au", "Au", "Au", "Au", "Au", "Au", "Au", "Au", "Au", "Au", "Au", "Au"], "positions_angstrom": [[-2.311, 6.929, 5.5], [-2.311, 11.551, 5.5], [-6.933, 6.929, 5.5], [2.312, 6.929, 5.5], [-2.311, 2.307, 5.5], [-4.62, 4.617, 5.517], [-4.62, 9.239, 5.517], [-4.62, 13.861, 5.517], [0.002, 4.617, 5.517], [0.002, 9.239, 5.517], [-4.622, 4.622, 8.8], [-4.622, 9.244, 8.8], [0.0, 0.0, 8.8], [0.0, 4.622, 8.8], [0.0, 9.244, 8.8], [-2.311, 6.933, 8.8], [-2.311, 11.555, 8.8], [-6.933, 6.933, 8.8], [2.311, 6.933, 8.8], [-2.311, 2.311, 8.8], [-2.305, 6.951, 12.103], [-2.316, 11.541, 12.079], [-6.933, 6.933, 12.074], [2.315, 6.923, 12.118], [-2.319, 2.312, 12.073], [-4.625, 4.623, 12.066], [-4.624, 9.234, 12.041], [-9.239, 4.625, 12.067], [-0.005, 4.607, 12.064], [0.001, 9.26, 12.051], [-4.883, 19.645, 15.296], [-5.492, 16.881, 15.254], [-1.498, 23.354, 15.278], [-2.11, 20.576, 15.178], [-7.038, 21.498, 15.19], [-7.662, 18.718, 15.276], [-8.28, 15.949, 15.228], [-4.269, 22.427, 15.31], [-9.197, 23.348, 15.323], [-9.808, 20.574, 15.252], [-10.429, 17.81, 15.28], [-6.428, 24.274, 15.222], [-2.727, 17.801, 15.25], [-12.594, 19.643, 15.253], [-8.584, 26.125, 15.263], [-3.734, 20.847, 17.697], [-4.36, 18.065, 17.705], [-4.973, 15.297, 17.701], [-0.98, 21.756, 17.685], [-5.918, 22.687, 17.685], [-6.518, 19.925, 17.696], [-7.132, 17.144, 17.695], [-3.123, 23.627, 17.707], [-8.048, 24.552, 17.704], [-8.668, 21.762, 17.695], [-9.29, 18.995, 17.708], [-5.284, 25.458, 17.688], [-10.841, 23.621, 17.691], [-11.443, 20.847, 17.694], [-12.062, 18.074, 17.703], [-2.599, 22.038, 20.088], [-3.216, 19.264, 20.088], [-3.832, 16.491, 20.088], [-4.448, 13.718, 20.088], [-4.756, 23.886, 20.088], [-5.373, 21.113, 20.088], [-5.989, 18.34, 20.088], [-6.605, 15.567, 20.088], [-6.913, 25.735, 20.088], [-7.53, 22.962, 20.088], [-8.146, 20.189, 20.088], [-8.762, 17.416, 20.088], [-9.687, 24.811, 20.088], [-10.303, 22.038, 20.088], [-10.919, 19.264, 20.088], [-4.859, 19.573, 22.455], [-5.475, 16.799, 22.455], [-1.47, 23.27, 22.455], [-2.086, 20.497, 22.455], [-7.016, 21.421, 22.455], [-7.632, 18.648, 22.455], [-8.249, 15.875, 22.455], [-4.243, 22.346, 22.455], [-9.173, 23.27, 22.455], [-9.789, 20.497, 22.455], [-10.406, 17.724, 22.455], [-6.4, 24.195, 22.455], [-2.702, 17.724, 22.455], [-12.563, 19.573, 22.455], [-8.557, 26.044, 22.455]]}, "notes_on_the_results": {"warnings": ["The ceramic itself would cleave for less than the work of adhesion, at 0.37 J/m²."]}, "run_times": ["search of a film's placings with PET-MAD (90 atoms): 56 s on 16 vCPUs (AMD EPYC).", "r²SCAN+rVV10 relaxation of a slab, 5 runs (30 to 90 atoms): 22 to 383 s each on 16 vCPUs (AMD EPYC).", "r²SCAN+rVV10 relaxation of a joined cell (90 atoms): 282 s on 16 vCPUs (AMD EPYC).", "r²SCAN+rVV10 relaxation of a bare slab, 2 runs (30 atoms): 28 to 31 s each on 16 vCPUs (AMD EPYC).", "r²SCAN+rVV10 relaxation of a bare film in the DFT code, 2 runs (60 atoms): 56 to 125 s each on 16 vCPUs (AMD EPYC).", "r²SCAN+rVV10 single point of a crystal (2 atoms): 4 s on 16 vCPUs (AMD EPYC).", "HSE06 single point of a crystal (2 atoms): 5 s on 16 vCPUs (AMD EPYC).", "r²SCAN+rVV10 single point of a joined cell (90 atoms): 57 s on 16 vCPUs (AMD EPYC)."]}